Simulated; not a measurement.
{"formula": "VPO4", "space_group": "Cmcm", "property": "infrared spectrum", "method": {"name": "PBEsol+U (U = 2.4 eV on V), from the harmonic vibrations at Γ and the Born charges", "program": "dft", "known_error": "In our tests of r²SCAN on 200 measured infrared and Raman lines of 41 crystals, half of the frequencies were within 1.6% and nine in ten within 7%, soft ones worst, but no intensity was compared with a measurement; none of those tests was in PBEsol+U."}, "notes": ["By symmetry, the optical modes are 5Ag + 4B1g + 2B2g + 4B3g, seen in Raman spectra alone; 5B1u + 6B2u + 4B3u, seen in infrared spectra alone; and 3Au, seen in neither.", "The lines are at their harmonic, transverse frequencies. Stability away from Γ wasn't calculated. Only some are described one by one, mostly the strongest. Intensities are areas, averaged over directions and for a mole of the formula as it's written. A relative one has the largest as 100, and is null where symmetry forbids the line. Brackets give the direction of the field that is absorbed. Only the main shares of the kinetic energy are given.", "The remaining notes are on the crystal's structure and ground state.", "In our tests on oxides, the gap in r²SCAN with a U missed measured ones by 0.5 eV on average, and was about as often too wide as too narrow.", "r²SCAN+U can choose the wrong magnetic order, or give one to a crystal that really has none."], "caution": "Some of these results are doubtful; see the notes after them.", "values": {"infrared_active_lines": 15, "strongest_line_cm-1": 893, "its_intensity_km_per_mol": 1468, "total_intensity_km_per_mol": 6182, "highest_polar_longitudinal_frequency_cm-1": 1143, "lines": [{"frequency_cm-1": 190, "symmetry": "B3g", "relative_intensity": null, "raman_active": true, "kinetic_energy": "O 67%, P 33%", "motion": "shifts PO₄ groups"}, {"frequency_cm-1": 337, "symmetry": "B3u (∥ a)", "relative_intensity": 27, "raman_active": false, "kinetic_energy": "O 59%, V 41%", "motion": "stretches V–O"}, {"frequency_cm-1": 432, "symmetry": "B1u (∥ c)", "relative_intensity": 33, "raman_active": false, "kinetic_energy": "O 63%, V 37%", "motion": "stretches V–O"}, {"frequency_cm-1": 499, "symmetry": "B2u (∥ b)", "relative_intensity": 52, "raman_active": false, "kinetic_energy": "O 78%, V 22%", "motion": "bends PO₄ groups"}, {"frequency_cm-1": 647, "symmetry": "B1u (∥ c)", "relative_intensity": 11, "raman_active": false, "kinetic_energy": "O 70%, P 21%", "motion": "bends PO₄ groups"}, {"frequency_cm-1": 893, "symmetry": "B3u (∥ a)", "relative_intensity": 100, "raman_active": false, "kinetic_energy": "O 59%, P 41%", "motion": "stretches P–O antisymmetrically"}, {"frequency_cm-1": 908, "symmetry": "B2u (∥ b)", "relative_intensity": 29, "raman_active": false, "kinetic_energy": "O 80%, P 19%", "motion": "stretches P–O"}, {"frequency_cm-1": 1003, "symmetry": "B2u (∥ b)", "relative_intensity": 82, "raman_active": false, "kinetic_energy": "O 78%, P 21%", "motion": "stretches P–O"}, {"frequency_cm-1": 1027, "symmetry": "B1u (∥ c)", "relative_intensity": 59, "raman_active": false, "kinetic_energy": "O 59%, P 40%", "motion": "stretches P–O antisymmetrically"}, {"frequency_cm-1": 1112, "symmetry": "B3g", "relative_intensity": null, "raman_active": true, "kinetic_energy": "O 58%, P 42%", "motion": "stretches P–O antisymmetrically"}], "all_absorbing_lines_cm-1": [199, 205, 278, 319, 337, 400, 432, 499, 524, 529, 647, 893, 908, 1003, 1027], "their_relative_intensities": [0, 5, 5, 11, 27, 5, 33, 52, 1, 2, 11, 100, 29, 82, 59]}, "structure": {"cell": {"a": 5.25, "b": 7.81, "c": 6.294}, "sites": [["V", "4a", 0, 0, 0], ["P", "4c", 0, 0.3505, 0.25], ["O", "8f", 0, 0.2439, 0.0482], ["O", "8g", 0.2432, 0.4659, 0.25]], "relaxed_in": "r²SCAN+U (U = 1 eV on V)", "starting_structure": "a measured one from the Crystallography Open Database"}, "ground_state": {"method": "r²SCAN+U", "program": "dft", "energy_above_hull_meV_per_atom": 0, "magnetic_order": "antiferromagnetic"}, "notes_on_the_results": {"notes": ["Perturbation theory here doesn't take r²SCAN+U with spin, so the crystal was relaxed again in PBEsol+U, with a U of 2.4 eV on V. These results are for that crystal, and the structure that is given is the one from which it began. The new cell is 0.3% smaller, and its gap on the k-mesh is 1.50 eV.", "The second strongest line, at 1003 cm⁻¹, is 82% as strong as the strongest, so a small error could make them change places.", "The Born charges, as means over directions and each element's atoms, are 3.61 for V, 4.30 for P and −1.98 for O."]}, "run_times": {"this_property": ["PBEsol+U single point, 4 runs (24 atoms, spin-polarised): from 7 s to 18 s (both of those: 36 k-points) on 4 vCPUs, summing to 39 s.", "PBEsol+U single point (24 atoms, 144 k-points, spin-polarised): 14 s on 16 vCPUs (Intel Xeon).", "PBEsol+U search for the lowest filling of the orbitals, 2 runs (24 atoms, 12 k-points, spin-polarised, light settings): 5 to 20 s each on 4 vCPUs (Intel Xeon).", "PBEsol+U relaxation (24 atoms, 36 k-points, spin-polarised, 6 steps): 15 s on 16 vCPUs (AMD EPYC).", "PBEsol+U single point with band energies, 3 runs (24 atoms, 144 k-points, spin-polarised): from 15 s (bands at 11 k-points) to 25 s (bands at 73 k-points) on 16 vCPUs (Intel Xeon), summing to 63 s.", "PBEsol+U DFPT Γ-point phonons, permittivity and Born charges with their ground state (24 atoms, 72 k-points, 288-point k-mesh for the field's response in a reduced basis, spin-polarised): 13 min on 16 vCPUs (AMD EPYC).", "Together these used 3.9 vCPU-hours."]}}